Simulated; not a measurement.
{"formula": "Ca4Al6O12S", "space_group": "I-43m", "property": "Seebeck coefficient against doping and temperature", "of": {"carriers": "electrons"}, "method": {"name": "Boltzmann equation at a constant relaxation time, on r²SCAN's bands with spin–orbit coupling", "program": "The DFT code and BoltzTraP2 26.3.1"}, "notes": ["BoltzTraP2 interpolated the bands from 26 k-points that symmetry leaves distinct, and misses further points near the edges by about 1 meV.", "Each mass is that of one parabolic band with as many electrons and the same conductivity or Seebeck coefficient.", "While one sign of carrier conducts, the coefficient depends on how the relaxation time changes with energy, and not on its length. The second set of values has scattering in proportion to the density of states, which in doped crystals missed measurements by more, nearly always falling short, and sometimes had the wrong sign.", "The highest power factor is sought among the dopings of 10¹⁷ to 10²¹ per cm³ that give the coefficient the carriers' own sign, and leave the Fermi level within 0.5 eV of the gap.", "Doping only moves the Fermi level in the static crystal's bands, which is crude at 10²¹ per cm³. Phonon drag and polarons are left out, and whether the crystal can be so doped or so heated isn't calculated.", "The remaining notes are on the crystal's structure and ground state.", "The gap in r²SCAN is typically 20 to 30% too narrow, by our tests."], "caution": "Some of these results are doubtful; see the notes after them.", "values": {"net_doping_per_cm3": [1e+18, 1e+19, 1e+20, 1e+21], "seebeck_coefficient_microvolt_per_K": {"300 K": [-389, -200, -62, null], "600 K": [-479, -284, -114, null], "900 K": [-532, -336, -154, null]}, "seebeck_coefficient_with_scattering_by_density_of_states_microvolt_per_K": {"300 K": [-340, -158, -40, null], "600 K": [-431, -238, -79, null], "900 K": [-483, -288, -112, null]}, "conductivity_over_relaxation_time_1e18_per_ohm_m_s": {"300 K": [0.062, 0.62, 6.0, null], "600 K": [0.061, 0.61, 5.9, null], "900 K": [0.06, 0.59, 5.8, null]}, "fermi_level_above_the_conduction_band_bottom_eV": {"300 K": [-0.05, 0.02, 0.17, null], "600 K": [-0.16, -0.03, 0.16, null], "900 K": [-0.29, -0.1, 0.13, null]}, "conductivity_mass_in_electron_masses": {"300 K": [0.45, 0.45, 0.47, null], "600 K": [0.46, 0.46, 0.48, null], "900 K": [0.47, 0.47, 0.49, null]}, "seebeck_mass_in_electron_masses": {"300 K": [0.44, 0.44, 0.45, null], "600 K": [0.45, 0.45, 0.45, null], "900 K": [0.45, 0.45, 0.45, null]}, "highest_power_factor_over_relaxation_time_1e10_W_per_m_K2_s": {"300 K": 2.8, "600 K": 7.7, "900 K": 14}, "doping_at_that_power_factor_per_cm3": {"300 K": 3e+19, "600 K": 7e+19, "900 K": 1e+20}, "seebeck_coefficient_at_that_power_factor_microvolt_per_K": {"300 K": -129, "600 K": -133, "900 K": -136}, "gap_of_these_bands_eV": 4.23}, "structure": {"cell": {"a": 9.023}, "sites": [["Ca", "8c", 0.1777, 0.1777, 0.1777], ["Al", "12d", 0.25, 0.5, 0], ["O", "24g", 0.1461, 0.1461, 0.4253], ["S", "2a", 0, 0, 0]], "relaxed_in": "r²SCAN", "starting_structure": "a calculated one from the Materials Project"}, "ground_state": {"method": "r²SCAN", "program": "dft", "energy_above_hull_meV_per_atom": 11, "magnetic_order": "none"}, "notes_on_the_results": {"notes": ["The bands have a gap of 4.23 eV, against a gap of 4.25 eV without spin–orbit coupling.", "Within 0.3 eV of their bottom, the conduction bands have minima at Γ (one valley).", "A null Seebeck coefficient at one doping is where the Fermi level would lie over 0.5 eV beyond the gap, which wasn't calculated."], "on_the_method": {"known_error": "In our only tests with gaps over 1 eV in r²SCAN, on three oxides and TiCoSb, whose gaps reach 2.2 eV, it fell short of all 14 measured coefficients, typically by a third."}}, "run_times": {"this_property": ["r²SCAN+SOC single point with band energies, 3 runs (23 atoms, 3×3×3 k-mesh): from 16 s (bands at 10 k-points) to 29 s (bands at 28 k-points) on 16 vCPUs (AMD EPYC), summing to 61 s.", "BoltzTraP2, band interpolation and Boltzmann transport (23 atoms, 22 bands, 26 irreducible k-points): 6 s on 4 vCPUs (AMD EPYC).", "BoltzTraP2, band interpolation and search for valleys (23 atoms, 22 bands, 26 irreducible k-points): 2 s on 4 vCPUs (AMD EPYC).", "Together these used 17 vCPU-minutes."]}}